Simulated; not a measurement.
{"formula": "Cs3Nb2AsSe11", "space_group": "Cc", "property": "relaxed structure and ground state", "method": {"name": "revPBE+D3", "program": "dft", "in_general": "The crystal is relaxed with density functional theory in a plane-wave PAW code, using revPBE+D3, with spin. That is revPBE, a GGA functional, with the D3(BJ) correction for dispersion forces. DFT starts from a learned potential's guess (PET-MAD or PET-OMat) where that lies near the starting structure, and from the starting structure too where the guess goes far. A few collinear magnetic orders are tried wherever a moment survives, and the relaxation keeps the starting symmetry unless such an order lowers it. All this is at 0 K, for perfectly ordered crystals, without zero-point energy, spin–orbit coupling or a Hubbard U."}, "values": {"volume_Å3_per_atom": 30.44, "density_g_per_cm3": 4.9, "formation_energy_eV_per_atom": -0.689, "band_gap_eV": 1.16, "least_direct_gap_eV": 1.27, "magnetic_order": "none"}, "structure": {"cell": {"a": 15.069, "b": 13.74, "c": 10.086, "beta": 97.63}, "sites": [["Cs", "4a", 0, 0.0704, 0], ["Cs", "4a", 0.1025, 0.423, 0.7617], ["Cs", "4a", 0.2499, 0.073, 0.6655], ["Nb", "4a", 0.1955, 0.2348, 0.2735], ["Nb", "4a", 0.3753, 0.3044, 0.0837], ["As", "4a", 0.462, 0.1723, 0.8194], ["Se", "4a", 0.0271, 0.1659, 0.664], ["Se", "4a", 0.0825, 0.3143, 0.0887], ["Se", "4a", 0.1107, 0.3373, 0.4363], ["Se", "4a", 0.1274, 0.0885, 0.3297], ["Se", "4a", 0.2019, 0.2166, 0.0147], ["Se", "4a", 0.2893, 0.467, 0.0303], ["Se", "4a", 0.2985, 0.4076, 0.2529], ["Se", "4a", 0.3219, 0.2603, 0.476], ["Se", "4a", 0.364, 0.1733, 0.2873], ["Se", "4a", 0.3821, 0.1157, 0.0065], ["Se", "4a", 0.3937, 0.3298, 0.8286]], "relaxed_in": "revPBE+D3", "starting_structure": "a measured one from the Crystallography Open Database", "before_relaxation": {"space_group": "Cc", "cell": {"a": 15.254, "b": 13.748, "c": 10.187, "beta": 98.37}, "sites": [["Cs", "4a", 0, 0.0683, 0], ["Cs", "4a", 0.1088, 0.4239, 0.7581], ["Cs", "4a", 0.2521, 0.0761, 0.6726], ["Nb", "4a", 0.1986, 0.2302, 0.2736], ["Nb", "4a", 0.3805, 0.2973, 0.0875], ["As", "4a", 0.4662, 0.1649, 0.8272], ["Se", "4a", 0.0277, 0.1669, 0.6697], ["Se", "4a", 0.0895, 0.3078, 0.084], ["Se", "4a", 0.1156, 0.336, 0.4323], ["Se", "4a", 0.1316, 0.0873, 0.3293], ["Se", "4a", 0.2045, 0.2109, 0.0186], ["Se", "4a", 0.2949, 0.4583, 0.0279], ["Se", "4a", 0.3017, 0.4036, 0.2461], ["Se", "4a", 0.3247, 0.2558, 0.4738], ["Se", "4a", 0.3655, 0.17, 0.2918], ["Se", "4a", 0.3957, 0.1104, 0.0126], ["Se", "4a", 0.3973, 0.3198, 0.8341]]}}, "measured": ["Measured at an unlisted temperature: a = 15.254 Å, b = 13.748 Å, c = 10.187 Å and β = 98.37° (Do and Kanatzidis, Journal of Alloys and Compounds 381, 41, 2004; COD 1536475). The relaxed volume is 2.1% smaller. In the measured cell, the relaxed fractional coordinates put every atom within 0.17 Å of its measured place. One Se atom's nearest Se in the measured crystal lies at 2.37 Å, and in the relaxed one those two lie 2.44 Å apart. Either the calculation or the measurement may be at fault, since published coordinates are often much less sure than the cell."], "notes_on_the_results": {"notes": ["Relaxed Cs₃Nb₂AsSe₁₁: space group Cc, 34 atoms in the primitive cell, 30.44 Å³ per atom, 4.90 g/cm³", "Neighbours: Cs1 has 11 Se at 3.50 to 4.10 Å [1 more Se at 4.48 Å]. Cs2 has 12 Se at 3.50 to 4.54 Å and 1 As at 4.11 Å [1 more As at 4.86 Å]. Cs3 has 10 Se at 3.45 to 4.35 Å and 1 As at 3.63 Å [2 more Se at 4.60 to 4.65 Å]. Nb1 has 7 Se at 2.36 to 2.86 Å [distorted NbSe₇ pentagonal bipyramid]. Nb2 has 7 Se at 2.36 to 2.88 Å [distorted NbSe₇ pentagonal bipyramid]. As has 3 Se (1 at 2.39, 1 at 2.40 and 1 at 2.49 Å) and 2 Cs at 3.63 and 4.11 Å. Se1 and Se4 have 1 Nb at 2.36 Å and 4 Cs at 3.45 to 3.80 Å. Se2 has 1 Se at 2.44 Å, 1 Nb at 2.59 Å (Se–Se–Nb 63°) and 3 Cs (1 at 3.64, 1 at 3.67 and 1 at 4.00 Å). Se3 has 1 As at 2.39 Å, 1 Nb at 2.62 Å (As–Se–Nb 99°) and 2 Cs at 3.50 and 3.73 Å. Se5 has 1 Se at 2.44 Å, 2 Nb at 2.64 and 2.88 Å and 4 Cs at 3.63 to 4.29 Å. Se6 has 1 Se at 2.38 Å, 1 Nb at 2.60 Å (Se–Se–Nb 63°) and 3 Cs (1 at 3.53, 1 at 3.69 and 1 at 4.17 Å). Se7 has 1 Se at 2.38 Å, 2 Nb at 2.60 and 2.86 Å and 2 Cs at 3.68 and 3.77 Å. Se8 has 1 Se at 2.40 Å, 1 Nb at 2.62 Å (Se–Se–Nb 64°) and 2 Cs at 3.47 and 3.54 Å. Se9 has 2 Se at 2.40 and 2.99 Å, 2 Nb at 2.66 and 2.75 Å and 2 Cs at 3.87 and 3.92 Å. Se10 has 1 As at 2.49 Å, 1 Nb at 2.71 Å, 2 Se at 2.99 and 3.06 Å and 3 Cs (1 at 3.76, 1 at 3.78 and 1 at 3.96 Å). Se11 has 1 As at 2.40 Å, 1 Nb at 2.65 Å (As–Se–Nb 91°) and 4 Cs at 3.97 to 4.54 Å. The shortest Nb–Nb distance is 3.65 Å.", "Formation energy: −0.689 eV per atom, from bcc Cs (space group Im-3m), bcc Nb (space group Im-3m), grey As (space group R-3m) and trigonal Se (space group P3_121).", "Magnetism: no moments survive from a start with parallel spins.", "Band gap (revPBE+D3): 1.16 eV, indirect, from Γ to a point near k = (0.84, 0, −0.52). The least direct gap is 1.27 eV, at a point near k = (0.24, 0, 0.27). Here k is in the reciprocal axes of the conventional cell."]}, "run_times": {"this_calculation": ["The learned potential PET-MAD, first guess at the structure, which DFT may not use (34 atoms): 17 s on 4 vCPUs (AMD EPYC).", "revPBE+D3 single point, 2 runs (34 atoms): 26 s (48 k-points) and 30 s (12 k-points, spin-polarised) on 16 vCPUs.", "revPBE+D3 relaxation (34 atoms, 12 k-points, 9 steps): 42 s on 16 vCPUs (Intel Xeon).", "revPBE+D3 single point with band energies, 3 runs (34 atoms, 12 k-points): from 20 s (bands at 11 k-points) to 3.0 min (bands at 49 k-points) on 16 vCPUs, summing to 3.8 min.", "s-dftd3, D3 dispersion energies at several volumes (34 atoms): 2 s on 4 vCPUs (AMD EPYC).", "Together these used 88 vCPU-minutes."]}}